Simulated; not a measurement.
{"formula": "Cs2LiRhI6", "space_group": "P-3m1", "property": "band gap", "method": {"name": "HSE06, without phonons or spin–orbit coupling, but for the values that name the coupling", "program": "dft", "known_error": "In our tests on 13 compounds of Ru, Rh or Os without moments, to which it gave under 2.3 eV, HSE06's gap was always wider than the measured one, by 0.35 eV on average."}, "notes": ["The change that spin–orbit coupling makes to the gap is from HSE06 made self-consistent with it."], "structure": {"cell": {"a": 7.974, "c": 6.839}, "sites": [["Cs", "2d", "1/3", "2/3", 0.2571], ["Li", "1a", 0, 0, 0], ["Rh", "1b", 0, 0, 0.5], ["I", "6i", 0.1607, 0.8393, 0.7262]], "relaxed_in": "r²SCAN+rVV10", "starting_structure": "a calculated one, made by putting other elements into a structure from the Materials Project or the Crystallography Open Database and relaxing it with the learned potential PET-OMat"}, "values": {"band_gap_eV": 2.0, "gap_type": "indirect", "valence_top_at": "Γ", "conduction_bottom_at": "L", "least_direct_gap_eV": 2.23, "least_direct_gap_at": "L", "band_gap_with_spin_orbit_eV": 1.86, "least_direct_gap_with_spin_orbit_eV": 2.13}, "ground_state": {"method": "r²SCAN+rVV10", "program": "dft", "energy_above_hull_meV_per_atom": 1, "band_gap_eV": 1.34, "band_gap_with_spin_orbit_eV": 1.23, "magnetic_order": "none"}, "run_times": {"this_property": ["HSE06 single point (10 atoms, 48 k-points): 23 s on 16 vCPUs (Intel Xeon).", "HSE06 single point with band energies (10 atoms, 18 k-points, bands at 1 k-point): 24 s on 16 vCPUs (Intel Xeon).", "HSE06+SOC single point with band energies (10 atoms, 18 k-points, bands at 1 k-point): 3.0 min on 32 vCPUs (Intel Xeon).", "Together these used 1.8 vCPU-hours."]}}